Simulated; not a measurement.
{"formula": "Er3FeSi3", "space_group": "C2/m", "property": "orbital make-up of the electronic states", "method": {"name": "r²SCAN, with Löwdin's projections of the states", "program": "our DFT code", "known_error": "In our tests on 61 crystals, our DFT code and VASP agreed within 0.05 eV on a centre and 1 point on a share nine times in ten, but another choice of orbitals often changes a share by 10 to 60% of itself, and typically moves a centre by 0.1 eV, or by 0.3 for an early metal's d and 0.7 for a metal's p."}, "notes": ["Our DFT code projects the states on free atoms' orbitals, made orthogonal by Löwdin's method, and our own script averages over energy, so counts and shares are approximate.", "A shell's centre is the mean energy of the middle 80% of its filled states, over all its element's atoms, and its marks are the means around their 10% and 90% points. Its count includes its share of the bonds, so a formally empty shell has one too.", "Energies are from the Fermi level, and states are counted down to −12 eV, or −17 for Er 5d and Si 3p. A shell may have gaps between its marks, so its centre is a mean and needn't be a level. Weight in a distant band can pull a mark far out, and the centre too.", "Densities of states are of both spins, and are converged to about 5%, except beside narrow peaks and in dips. Those at the Fermi level are averaged over about 0.1 eV, so beside a steep edge they take in its tail.", "The rest of the states lies in shells that aren't named, such as most elements' outer s, or in no orbital, as between the atoms. Most metals' empty p shells aren't projected on, so their neighbours' counts and shares take in part of that weight.", "The d shell of Er is wide enough to take in part of the neighbours' states, so its weight in the filled states and at the Fermi level can be too high.", "The remaining notes are on the crystal's structure and ground state.", "Er is calculated as trivalent, with its 4f electrons held in the core, so their moment and levels are left out. Its PAW file is pslibrary's, regenerated with an added f projector that was set by agreement with VASP.", "r²SCAN puts the magnetic metals Cr, Fe and Co too low in energy beside many of their compounds, so one that has been made can seem unstable, most of all where that element is among its competing phases.", "r²SCAN can give a metal moments that are too large, or that the real one lacks, and can choose the wrong order."], "caution": "The crystal's structure or ground state is in some doubt; see the notes after the results.", "structure": {"cell": {"a": 10.381, "b": 4.15, "c": 13.434, "beta": 110.8}, "sites": [["Er", "4i", 0.0256, 0, 0.3785], ["Er", "4i", 0.1016, 0, 0.9209], ["Er", "4i", 0.2476, 0, 0.2276], ["Fe", "4i", 0.2548, 0, 0.59], ["Si", "4i", 0.3615, 0, 0.4567], ["Si", "4i", 0.3861, 0, 0.9247], ["Si", "4i", 0.4505, 0, 0.7627]], "relaxed_in": "r²SCAN", "starting_structure": "a calculated one from the Materials Project"}, "values": {"filled_shells": {"Er 5d": {"electrons_per_atom": 2.2, "centre_eV": -2.27, "lower_mark_eV": -7.0, "upper_mark_eV": -0.2}, "Fe 3d": {"electrons_per_atom": 6.8, "centre_eV": -2.3, "lower_mark_eV": -3.9, "upper_mark_eV": -0.5}, "Si 3p": {"electrons_per_atom": 3.0, "centre_eV": -2.88, "lower_mark_eV": -5.8, "upper_mark_eV": -1.1}}, "states_at_the_fermi_level_per_eV_per_atom": 0.47, "mean_states_per_eV_per_atom_in_ranges_from_the_fermi_level": {"−1.5 to 0 eV": 0.65, "−0.3 to 0 eV": 0.74, "0 to 0.3 eV": 0.37, "0 to 1.5 eV": 0.49}, "shares_at_the_fermi_level_percent": {"Er 5d": 56, "Fe 3d": 22, "Si 3p": 15, "the rest": 8}, "states_at_the_fermi_level_per_eV_per_atom_of_its_element": {"Er 5d": 0.61, "Fe 3d": 0.72, "Si 3p": 0.16}}, "ground_state": {"method": "r²SCAN", "program": "our DFT code", "energy_above_hull_meV_per_atom": 3, "magnetic_order_without_4f_moments": "antiferromagnetic"}, "notes_on_the_results": {"notes": ["Within 1.5 eV of the Fermi level the density of states, per eV and atom and averaged over about 0.1 eV, is highest (0.76) at −0.20 eV. Within 1.5 eV of the Fermi level it is lowest (0.35) at +0.10 eV.", "The remaining notes are on the crystal's structure and ground state.", "In its magnetic order, a distortion shifts atoms by up to 0.02 Å, which is averaged out in the structure that is given."]}, "run_times": {"this_property": ["Our DFT code, r²SCAN single point with density of states (28 atoms, 105 k-points, 702-point k-mesh for the density of states, spin-polarised): 6.9 min on 16 vCPUs (AMD EPYC)."]}}